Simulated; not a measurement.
{"formula": "Ti3ZnAl2", "space_group": "P4/mmm", "property": "magnetic ground state among collinear orders", "method": {"name": "r²SCAN", "program": "dft", "known_error": "On metals with no moment on V to Ni or in an f shell in our tests, it told rightly whether a magnet has a net moment or is an antiferromagnet in 4 of 7, gave moments to 7 of 18 that have no magnetic order, and made weak magnets' moments several times too large. Its competing phases and elements may have used any of our builds. Put on one zero, their energies agreed within 0.13 meV per atom in nine of ten, but about one magnetic run in fifty ended in another state."}, "notes": ["The moments are spins alone, and a site's is that within a sphere whose radius is about 0.4 of its atom's shortest bond.", "A label such as Ti2 counts that element's sites, in the structure's order.", "The polarisation is averaged over about 0.1 eV.", "r²SCAN can give a metal moments that are too large, or that the real one lacks, and can choose the wrong order."], "caution": "Some of these results are doubtful; see the notes after them.", "values": {"magnetic_order": "ferromagnetic", "kind_of_order_is_decided_in_this_method": false, "net_moment_μB_per_formula_unit": 1.88, "magnetisation_T": 0.23, "site_moments_μB": {"Ti2": 0.77}, "spin_polarisation_at_fermi_level_percent": 16, "list_of_orders": [{"order": "parallel spins", "energy_meV_per_magnetic_atom": 0}, {"order": "the ground state's order", "energy_meV_per_magnetic_atom": 3.3}, {"order": "spins opposed in 1/4 of the Ti2–Ti2 pairs at 2.80 Å, none at 3.94 Å and half at 3.97 Å", "energy_meV_per_magnetic_atom": 3.6}, {"order": "spins opposed in all of the Ti1–Ti1 pairs at 2.80 Å, all of the Ti2–Ti2 pairs at 2.80 Å, none at 3.94 Å and none at 3.97 Å (0.3 μB on Ti)", "energy_meV_per_magnetic_atom": 53}]}, "structure": {"cell": {"a": 2.808, "c": 12.094}, "sites": [["Ti", "1a", 0, 0, 0], ["Ti", "2g", 0, 0, 0.3382], ["Zn", "1d", 0.5, 0.5, 0.5], ["Al", "2h", 0.5, 0.5, 0.1682]], "relaxed_in": "r²SCAN", "starting_structure": "a calculated one from the Alexandria database"}, "ground_state": {"method": "r²SCAN", "program": "dft", "energy_above_hull_meV_per_atom": 0}, "notes_on_the_results": {"notes": ["By their coarse meshes of k-points, the list's energies can be several meV off.", "The magnetic order is undecided, since the lowest states are too close to rank with confidence. One of them has opposed spins and no net moment, and the values are for another.", "This is the lowest state found from 15 collinear starts. The list's distances and energies, per magnetic atom, are from rougher runs with fewer k-points, on the structure relaxed from parallel spins. With the full k-points, and relaxed only where that promised a gain, the best other state of short period lies 3.9 meV per magnetic atom higher. An order that turns over less often, as with two layers up and two down, or unevenly, as with one spin in four, lies closer to parallel spins, at +2.2 meV per magnetic atom with the full k-points, but isn't counted as the best other state. The list leaves out further states, from +5.0 up. The atoms that count as magnetic here are 2/3 of the Ti."]}}